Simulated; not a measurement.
{"formula": "Sr3ZnIn", "space_group": "Cmcm", "property": "electron–phonon coupling and superconductivity", "method": {"name": "Harmonic phonons and their coupling to the electrons by linear response in r²SCAN, without spin–orbit coupling, and then the isotropic Eliashberg equations, with an assumed μ* of 0.13, the conventional value (arXiv:cond-mat/9604124), which we take at the phonons' root mean square energy", "program": "dft", "known_error": "In our tests on 39 superconductors it gave 0.3 to 5.5 times the measured transition temperature, and typically 1.3 times, on 20 its λ was typically 1.5 times the value inferred from experiment, and a few metals that hardly superconduct, or don't, got transitions of up to 12 K."}, "notes": ["The mesh of phonons stands for a supercell 11 Å wide. The electrons' smearing of 0.4 eV, with which the phonons were calculated, can hide a weak charge-density wave. For the sums over the Fermi surface, the phonons and their coupling were interpolated onto a much denser mesh.", "A transition temperature of zero means that none was found down to 0.1 K."], "caution": "Some of these results are doubtful; see the notes after them.", "structure": {"cell": {"a": 5.713, "b": 22.281, "c": 5.712}, "sites": [["Sr", "4c", 0, 0.0764, 0.25], ["Sr", "4c", 0, 0.2494, 0.25], ["Sr", "4c", 0, 0.4222, 0.25], ["Zn", "4c", 0, 0.6605, 0.25], ["In", "4c", 0, 0.8397, 0.25]], "relaxed_in": "r²SCAN", "starting_structure": "a calculated one from the Alexandria database"}, "values": {"electron_phonon_coupling_lambda": 0.33, "lambda_by_the_element_that_moves": {"Sr": 0.16, "Zn": 0.09, "In": 0.08}, "three_lowest_branches_share_of_lambda_percent": 26, "most_strongly_coupled_share_of_the_zone_that_gives_half_of_lambda_percent": 41, "superconducting_temperature_K": 0.0, "superconducting_temperature_at_other_mu_star_K": {"0.10": 0, "0.16": 0}, "superconducting_temperature_anisotropic_K": 0.0, "sommerfeld_coefficient_with_phonon_enhancement_mJ_per_K2_per_mol_of_formula_units": 9.9, "states_of_both_spins_at_fermi_level_per_eV_per_atom": 0.63, "plasma_energy_eV": 2.4, "root_mean_square_fermi_speed_1e6_m_per_s": 0.36, "coupling_weighted_logarithmic_mean_phonon_energy_meV": 7.5, "coupling_weighted_root_mean_square_phonon_energy_meV": 8.9, "lambda_times_mean_square_phonon_energy_meV2": 26, "phonon_energy_below_which_half_of_lambda_lies_meV": 7.0, "highest_phonon_energy_meV": 16}, "ground_state": {"method": "r²SCAN", "program": "dft", "energy_above_hull_meV_per_atom": 40, "magnetic_order": "none"}, "notes_on_the_results": {"notes": ["With an eighth of the points on the mesh for the Fermi surface, λ comes out 2% lower. The full mesh's density of states is within 3% of the converged one. The phonons' own mesh wasn't refined. At q = (0, 1, 0), q = (0, 1, 0.5), q = (0.5, 0.5, 0) and q = (0.5, 0.5, 0.5) in the reciprocal axes of the cell that is given, where a distortion would double the primitive cell, the phonons are merely interpolated, so an instability there could be missed."]}, "run_times": {"this_property": ["r²SCAN single point (10 atoms, 32 k-points): 12 s on 4 vCPUs (Intel Xeon Platinum 8488C).", "r²SCAN relaxation (10 atoms, 100 k-points, 3 steps): 26 s on 4 vCPUs (Intel Xeon 6975P-C).", "r²SCAN relaxation (10 atoms, 280 k-points, 3 steps): 12 s on 16 vCPUs (AMD EPYC).", "r²SCAN DFPT electron–phonon coupling with its ground state, Boltzmann resistivity and Eliashberg equations (10 atoms, 162 k-points, 6-point q-mesh, 3,072-point fine k- and q-mesh): 41 min on 60 vCPUs (Intel Xeon).", "Together these used 41 vCPU-hours."]}}